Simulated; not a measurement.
{"formula": "GdWO4Br", "space_group": "P-1", "property": "Bader charges", "method": {"name": "r²SCAN, with Bader's analysis of the density", "program": "our DFT code", "known_error": "In our tests on over 100 crystals, our DFT code's and VASP's mean charges of an element differed by 0.01 e in the median, and by about 0.3 e at most, in perchlorates, where our DFT code's match a calculation with all the electrons."}, "notes": ["Sites are numbered by element in the order of the structure's list, and are given only where an element's atoms differ by 0.05 e or more.", "A Bader charge is not an oxidation state: in a salt it's usually smaller, and in an alloy it also counts how the atoms share the space.", "Our own script averages the atoms' charges, and gives any maximum of the density on a bond between two like atoms of a non-metal or metalloid to those atoms.", "The values leave out spin–orbit coupling.", "The remaining notes are on the crystal's structure and ground state.", "The gap in r²SCAN is typically 20 to 30% too narrow, by our tests.", "r²SCAN can choose the wrong magnetic order, or give one to a crystal that really has none."], "caution": "The crystal's structure or ground state is in some doubt; see the notes after the results.", "structure": {"cell": {"a": 6.968, "b": 7.311, "c": 11.032, "alpha": 104.19, "beta": 107.91, "gamma": 93.75}, "sites": [["Gd", "2i", 0.1185, 0.3432, 0.2332], ["Gd", "2i", 0.1573, 0.1157, 0.7318], ["W", "2i", 0.2274, 0.8147, 0.133], ["W", "2i", 0.2694, 0.5904, 0.6261], ["O", "2i", 0.099, 0.013, 0.1803], ["O", "2i", 0.1316, 0.6425, 0.1985], ["O", "2i", 0.1577, 0.7871, 0.7007], ["O", "2i", 0.1606, 0.7323, 0.9592], ["O", "2i", 0.164, 0.5065, 0.4503], ["O", "2i", 0.2231, 0.4081, 0.6981], ["O", "2i", 0.4654, 0.3488, 0.332], ["O", "2i", 0.5054, 0.1241, 0.7944], ["Br", "2i", 0.2395, 0.0004, 0.4799], ["Br", "2i", 0.313, 0.2841, 0.0201]], "relaxed_in": "r²SCAN", "starting_structure": "a calculated one from the Materials Project"}, "values": {"mean_charges_e": {"Gd": 2.24, "W": 3.0, "O": -1.13, "Br": -0.7}, "charges_of_unlike_sites_e": {"Gd1": 2.28, "Gd2": 2.2, "O1": -1.19, "O2": -1.15, "O3": -1.19, "O4": -1.09, "O5": -1.13, "O6": -1.11, "O7": -1.09, "O8": -1.1}, "mean_basin_volumes_Å3": {"Gd": 15.0, "W": 11.2, "O": 16.3, "Br": 36.2}}, "ground_state": {"method": "r²SCAN", "program": "our DFT code", "energy_above_hull_meV_per_atom": 0, "magnetic_order": "ferrimagnetic", "kind_of_order_is_decided_in_this_method": false}, "notes_on_the_results": {"notes": ["The remaining notes are on the crystal's structure and ground state.", "The magnetic order is undecided, since the lowest states are too close to rank with confidence. Its opposed Gd moments are equal, as in an antiferromagnet, and it counts as ferrimagnetic only because no symmetry relates their sites."]}, "run_times": {"this_property": ["Our DFT code, r²SCAN single point with Bader charges (28 atoms, 84 k-points, spin-polarised): 1.7 min on 16 vCPUs (AMD EPYC)."]}}